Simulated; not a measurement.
{"series": "Ions by the loss of F from VOFₙ, in the gas", "what_changes": "the number of F ligands, n", "about": "These values are gathered from the members' own records, and the series may have further members that aren't given here. A pair of members is compared in the methods that have both. The methods disagree on it if two put it in opposite orders, each by more than any stated margin, and it's otherwise too close to tell if one is within that margin. Signs are counted likewise. A percentage is null where the mean size is within the margin. Agreement between methods doesn't show that they're right.", "quantities": [{"quantity": "the threshold at 0 K of dissociative attachment, with the electron on what is lost, in eV", "methods_and_checks": ["A threshold is the least energy that an electron has to bring for the parts at rest, with no barrier or resonance calculated, and a negative one means that the step gives out energy. Single points in PySCF, in a triple-zeta basis with diffuse functions (quadruple zeta for CCSD(T)), on ωB97X-D3(BJ) structures, with a shared spin–orbit shift and, unless the value is vertical, zero-point energy. A member may never have been made. Each ion has the lowest form that any start reached. Other isomers weren't searched for, and may lie lower. Thresholds of attachment aren't checked against measurements."], "members": [{"member": "e⁻ + VOF → VO + F⁻", "ωB97M-V": 2.45, "PBE0-D3(BJ)": 2.25, "r²SCAN-D4": 2.26, "B2GP-PLYP-D3(BJ)": 2.31, "CCSD(T)": 2.4}, {"member": "e⁻ + VOF2 → VOF + F⁻", "note": "ωB97M-V is 0.37 eV from CCSD(T) for this value, so the main value is unsure.", "ωB97M-V": 2.12, "PBE0-D3(BJ)": 2.23, "r²SCAN-D4": 2.76, "B2GP-PLYP-D3(BJ)": 2.38, "CCSD(T)": 2.49}, {"member": "e⁻ + VOF3 → VOF2 + F⁻", "ωB97M-V": 1.42, "PBE0-D3(BJ)": 1.6, "r²SCAN-D4": 2.08, "B2GP-PLYP-D3(BJ)": 1.89, "CCSD(T)": 1.75}], "agreement": {"margin": 0.05, "all methods": {"on_each_member's_sign": {"agree": 3, "disagree": 0}, "on_each_pair's_order": {"agree": 2, "disagree": 1}}, "PBE0-D3(BJ) against ωB97M-V": {"on_each_member's_sign": {"agree": 3, "disagree": 0}, "on_each_pair's_order": {"agree": 2, "disagree": 0, "too_close_to_tell": 1}, "mean_difference": 0.03, "mean_absolute_difference_as_percent_of_the_mean_size": 8.2, "mean_absolute_difference_in_changes_between_members_as_percent_of_their_mean_size": 36.9}, "r²SCAN-D4 against ωB97M-V": {"on_each_member's_sign": {"agree": 3, "disagree": 0}, "on_each_pair's_order": {"agree": 2, "disagree": 1}, "mean_difference": 0.37, "mean_absolute_difference_as_percent_of_the_mean_size": 24.9, "mean_absolute_difference_in_changes_between_members_as_percent_of_their_mean_size": 82.5}, "B2GP-PLYP-D3(BJ) against ωB97M-V": {"on_each_member's_sign": {"agree": 3, "disagree": 0}, "on_each_pair's_order": {"agree": 2, "disagree": 1}, "mean_difference": 0.197, "mean_absolute_difference_as_percent_of_the_mean_size": 14.5, "mean_absolute_difference_in_changes_between_members_as_percent_of_their_mean_size": 59.2}, "CCSD(T) against ωB97M-V": {"on_each_member's_sign": {"agree": 3, "disagree": 0}, "on_each_pair's_order": {"agree": 2, "disagree": 1}, "mean_difference": 0.217, "mean_absolute_difference_as_percent_of_the_mean_size": 12.5, "mean_absolute_difference_in_changes_between_members_as_percent_of_their_mean_size": 40.8}}}, {"quantity": "the threshold at 0 K of dissociative ionisation, in eV", "methods_and_checks": ["A threshold is the least energy that an electron has to bring for the parts at rest, with no barrier or resonance calculated, and a negative one means that the step gives out energy. Single points in PySCF, in a triple-zeta basis with diffuse functions (quadruple zeta for CCSD(T)), on ωB97X-D3(BJ) structures, with a shared spin–orbit shift and, unless the value is vertical, zero-point energy. A member may never have been made. Each ion has the lowest form that any start reached. Other isomers weren't searched for, and may lie lower. The check that follows covers only the members that are marked as within it. On 16 measured thresholds of dissociative ionisation (of halomethanes, three hydrides and three carbonyls), ωB97M-V is off by a mean of 0.25 eV (2.1%), which passes the limit of 3% that was set beforehand, as do its trends."], "members": [{"member": "e⁻ + VOF → VO⁺ + F + 2 e⁻", "ωB97M-V": 12.98, "PBE0-D3(BJ)": 12.93, "r²SCAN-D4": 13.15, "B2GP-PLYP-D3(BJ)": 12.89, "CCSD(T)": 13.02}, {"member": "e⁻ + VOF2 → VOF⁺ + F + 2 e⁻", "ωB97M-V": 14.33, "PBE0-D3(BJ)": 14.3, "r²SCAN-D4": 14.54, "B2GP-PLYP-D3(BJ)": 14.3, "CCSD(T)": 14.47}, {"member": "e⁻ + VOF3 → VOF2⁺ + F + 2 e⁻", "ωB97M-V": 15.25, "PBE0-D3(BJ)": 15.21, "r²SCAN-D4": 15.38, "B2GP-PLYP-D3(BJ)": 15.08, "CCSD(T)": 15.31}], "agreement": {"margin": 0.05, "all methods": {"on_each_member's_sign": {"agree": 3, "disagree": 0}, "on_each_pair's_order": {"agree": 3, "disagree": 0}}, "PBE0-D3(BJ) against ωB97M-V": {"on_each_member's_sign": {"agree": 3, "disagree": 0}, "on_each_pair's_order": {"agree": 3, "disagree": 0}, "mean_difference": -0.04, "mean_absolute_difference_as_percent_of_the_mean_size": 0.3, "mean_absolute_difference_in_changes_between_members_as_percent_of_their_mean_size": 0.9}, "r²SCAN-D4 against ωB97M-V": {"on_each_member's_sign": {"agree": 3, "disagree": 0}, "on_each_pair's_order": {"agree": 3, "disagree": 0}, "mean_difference": 0.17, "mean_absolute_difference_as_percent_of_the_mean_size": 1.2, "mean_absolute_difference_in_changes_between_members_as_percent_of_their_mean_size": 3.5}, "B2GP-PLYP-D3(BJ) against ωB97M-V": {"on_each_member's_sign": {"agree": 3, "disagree": 0}, "on_each_pair's_order": {"agree": 3, "disagree": 0}, "mean_difference": -0.0967, "mean_absolute_difference_as_percent_of_the_mean_size": 0.7, "mean_absolute_difference_in_changes_between_members_as_percent_of_their_mean_size": 6.2}, "CCSD(T) against ωB97M-V": {"on_each_member's_sign": {"agree": 3, "disagree": 0}, "on_each_pair's_order": {"agree": 3, "disagree": 0}, "mean_difference": 0.08, "mean_absolute_difference_as_percent_of_the_mean_size": 0.6, "mean_absolute_difference_in_changes_between_members_as_percent_of_their_mean_size": 4.4}}}, {"quantity": "the threshold at 0 K of dissociative attachment, with the electron on what remains, in eV", "methods_and_checks": ["A threshold is the least energy that an electron has to bring for the parts at rest, with no barrier or resonance calculated, and a negative one means that the step gives out energy. Single points in PySCF, in a triple-zeta basis with diffuse functions (quadruple zeta for CCSD(T)), on ωB97X-D3(BJ) structures, with a shared spin–orbit shift and, unless the value is vertical, zero-point energy. A member may never have been made. Each ion has the lowest form that any start reached. Other isomers weren't searched for, and may lie lower. Thresholds of attachment aren't checked against measurements."], "members": [{"member": "e⁻ + VOF → VO⁻ + F", "note": "In the reference determinant of CCSD(T), VO⁻ is a mixture of spins (⟨S²⟩ is 2.18, against 2.00 for a pure triplet), which makes CCSD(T) and B2GP-PLYP-D3(BJ) less sure.", "ωB97M-V": 4.64, "PBE0-D3(BJ)": 4.54, "r²SCAN-D4": 4.69, "B2GP-PLYP-D3(BJ)": 4.7, "CCSD(T)": 4.54}, {"member": "e⁻ + VOF2 → VOF⁻ + F", "ωB97M-V": 3.94, "PBE0-D3(BJ)": 3.8, "r²SCAN-D4": 4.27, "B2GP-PLYP-D3(BJ)": 4.24, "CCSD(T)": 4.22}, {"member": "e⁻ + VOF3 → VOF2⁻ + F", "note": "ωB97M-V is 0.56 eV from CCSD(T) for this value, so the main value is unsure. CCSD(T) is unsure, since its triples move it by 1.14 eV for this value.", "ωB97M-V": 2.48, "PBE0-D3(BJ)": 2.6, "r²SCAN-D4": 3.43, "B2GP-PLYP-D3(BJ)": 3.29, "CCSD(T)": 3.04}], "agreement": {"margin": 0.05, "all methods": {"on_each_member's_sign": {"agree": 3, "disagree": 0}, "on_each_pair's_order": {"agree": 3, "disagree": 0}}, "PBE0-D3(BJ) against ωB97M-V": {"on_each_member's_sign": {"agree": 3, "disagree": 0}, "on_each_pair's_order": {"agree": 3, "disagree": 0}, "mean_difference": -0.04, "mean_absolute_difference_as_percent_of_the_mean_size": 3.3, "mean_absolute_difference_in_changes_between_members_as_percent_of_their_mean_size": 12.0}, "r²SCAN-D4 against ωB97M-V": {"on_each_member's_sign": {"agree": 3, "disagree": 0}, "on_each_pair's_order": {"agree": 3, "disagree": 0}, "mean_difference": 0.443, "mean_absolute_difference_as_percent_of_the_mean_size": 12.0, "mean_absolute_difference_in_changes_between_members_as_percent_of_their_mean_size": 41.7}, "B2GP-PLYP-D3(BJ) against ωB97M-V": {"on_each_member's_sign": {"agree": 3, "disagree": 0}, "on_each_pair's_order": {"agree": 3, "disagree": 0}, "mean_difference": 0.39, "mean_absolute_difference_as_percent_of_the_mean_size": 10.6, "mean_absolute_difference_in_changes_between_members_as_percent_of_their_mean_size": 34.7}, "CCSD(T) against ωB97M-V": {"on_each_member's_sign": {"agree": 3, "disagree": 0}, "on_each_pair's_order": {"agree": 3, "disagree": 0}, "mean_difference": 0.247, "mean_absolute_difference_as_percent_of_the_mean_size": 8.5, "mean_absolute_difference_in_changes_between_members_as_percent_of_their_mean_size": 30.6}}}]}